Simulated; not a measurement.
{"formula": "C8H6N2O", "space_group": "P2_1/c", "property": "electric field gradients and quadrupole couplings", "method": {"name": "r²SCAN+rVV10", "program": "dft", "known_error": "In our tests on 74 crystals, 83 quadrupole couplings of various elements lay typically 10% from the measured ones, and within 25% four times in five, though small ones can be far off."}, "notes": ["The gradients are for atoms at rest. Vzz is the tensor's principal value of largest size. A coupling is the size of eQVzz/h, for the isotope's tabulated quadrupole moment Q (Stone, IAEA, INDC(NDS)-0833, 2021). A site's number counts its element's sites in the structure's order.", "Our tests had no ²H, and no ¹⁴N in a molecule. Where water or a CH₃, NH₃ or NH₄ group turns, a measured coupling is an average, and can be far smaller.", "The remaining notes are on the crystal's structure and ground state.", "In a crystal of molecules, the gap in r²SCAN+rVV10 was typically 35 to 45% narrower than by G₀W₀ in our tests."], "caution": "Some of these results are doubtful; see the notes after them.", "values": {"sites": {"C1": {"Vzz_1e21_V_per_m2": 2.94, "asymmetry": 0.19}, "C2": {"Vzz_1e21_V_per_m2": -2.1, "asymmetry": 0.96}, "C3": {"Vzz_1e21_V_per_m2": 2.88, "asymmetry": 0.21}, "C4": {"Vzz_1e21_V_per_m2": 3.06, "asymmetry": 0.12}, "C5": {"Vzz_1e21_V_per_m2": 3.17, "asymmetry": 0.07}, "C6": {"Vzz_1e21_V_per_m2": -1.8, "asymmetry": 0.63}, "C7": {"Vzz_1e21_V_per_m2": 3.26, "asymmetry": 0.04}, "C8": {"Vzz_1e21_V_per_m2": -3.79, "asymmetry": 0.07}, "H1": {"Vzz_1e21_V_per_m2": 2.81, "asymmetry": 0.08, "isotope": "2H", "quadrupole_coupling_size_MHz": 0.194, "highest_NQR_line_MHz": 0.149}, "H2": {"Vzz_1e21_V_per_m2": 2.87, "asymmetry": 0.06, "isotope": "2H", "quadrupole_coupling_size_MHz": 0.198, "highest_NQR_line_MHz": 0.152}, "H3": {"Vzz_1e21_V_per_m2": 2.88, "asymmetry": 0.06, "isotope": "2H", "quadrupole_coupling_size_MHz": 0.199, "highest_NQR_line_MHz": 0.152}, "H4": {"Vzz_1e21_V_per_m2": 2.84, "asymmetry": 0.06, "isotope": "2H", "quadrupole_coupling_size_MHz": 0.196, "highest_NQR_line_MHz": 0.15}, "H5": {"Vzz_1e21_V_per_m2": 2.88, "asymmetry": 0.05, "isotope": "2H", "quadrupole_coupling_size_MHz": 0.199, "highest_NQR_line_MHz": 0.151}, "H6": {"Vzz_1e21_V_per_m2": 3.16, "asymmetry": 0.19, "isotope": "2H", "quadrupole_coupling_size_MHz": 0.218, "highest_NQR_line_MHz": 0.174}, "O": {"Vzz_1e21_V_per_m2": 19.5, "asymmetry": 0.56, "isotope": "17O", "quadrupole_coupling_size_MHz": 12.0, "highest_NQR_line_MHz": 3.43}, "N1": {"Vzz_1e21_V_per_m2": -11.8, "asymmetry": 0.38, "Vzz_axis": "at 38° to its shortest bond (to C)", "isotope": "14N", "quadrupole_coupling_size_MHz": 5.82, "highest_NQR_line_MHz": 4.92}, "N2": {"Vzz_1e21_V_per_m2": -7.38, "asymmetry": 0.02, "Vzz_axis": "towards a neighbouring C", "isotope": "14N", "quadrupole_coupling_size_MHz": 3.65, "highest_NQR_line_MHz": 2.76}}}, "structure": {"cell": {"a": 8.505, "b": 10.9, "c": 8.011, "beta": 114.7}, "sites": [["C", "4e", 0.0093, 0.0231, 0.2596], ["C", "4e", 0.0513, 0.6115, 0.3798], ["C", "4e", 0.0562, 0.2088, 0.122], ["C", "4e", 0.1755, 0.0323, 0.3972], ["C", "4e", 0.222, 0.2182, 0.2617], ["C", "4e", 0.2257, 0.8987, 0.0272], ["C", "4e", 0.2823, 0.1299, 0.3991], ["C", "4e", 0.297, 0.7031, 0.6483], ["H", "4e", 0.0114, 0.2233, 0.5128], ["H", "4e", 0.0745, 0.0522, 0.7426], ["H", "4e", 0.2219, 0.5366, 1.0044], ["H", "4e", 0.3044, 0.2058, 0.7625], ["H", "4e", 0.4117, 0.1364, 0.5075], ["H", "4e", 0.4713, 0.5703, 0.3091], ["O", "4e", 0.4771, 0.5112, 0.6867], ["N", "4e", 0.3176, 0.5033, 0.5461], ["N", "4e", 0.359, 0.715, 0.245]], "relaxed_in": "r²SCAN+rVV10", "starting_structure": "a measured one from the Crystallography Open Database"}, "ground_state": {"method": "r²SCAN+rVV10", "program": "dft", "energy_above_hull_meV_per_atom": 366, "magnetic_order": "none"}, "notes_on_the_results": {"notes": ["By Löwdin's projections, N1's p orbital along the axis of Vzz holds 1.53 electrons, and the two across it 1.01 each on average; N2's p orbital along the axis of Vzz holds 1.47 electrons, and the two across it 1.13 each on average. These counts move charge from anions to cations, so they compare only between sites with like neighbours, and to about 0.03 electron. In our tests such counts followed large changes of a gradient, but not always those of about 10%.", "Where the asymmetry is near 1, Vzz's sign and axis say little.", "The remaining notes are on the crystal's structure and ground state.", "Its volume ends 6% smaller than in the measured structure from which it began. The calculation leaves out thermal and zero-point expansion."]}, "run_times": {"this_property": ["r²SCAN+rVV10 single point with electric field gradients (68 atoms, 60 k-points): 25 s on 16 vCPUs (Intel Xeon).", "r²SCAN+rVV10 single point (68 atoms, 60 k-points): 55 s on 16 vCPUs (Intel Xeon).", "Together these used 21 vCPU-minutes."]}}